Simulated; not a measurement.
{"formula": "Sc2ZrFe9", "space_group": "R-3m", "property": "Bader charges", "method": {"name": "r²SCAN, with Bader's analysis of the density", "program": "our DFT code", "known_error": "In our tests on over 100 crystals, our DFT code's and VASP's mean charges of an element differed by 0.01 e in the median, and by about 0.3 e at most, in perchlorates, where our DFT code's match a calculation with all the electrons."}, "notes": ["Sites are numbered by element in the order of the structure's list, and are given only where an element's atoms differ by 0.05 e or more.", "A Bader charge is not an oxidation state: in a salt it's usually smaller, and in an alloy it also counts how the atoms share the space.", "Our own script averages the atoms' charges, and gives any maximum of the density on a bond between two like atoms of a non-metal or metalloid to those atoms.", "Electrons between the atoms, as in an electride, count as an atom's unless the density has a maximum there.", "The remaining notes are on the crystal's structure and ground state.", "r²SCAN puts the magnetic metals Cr, Fe and Co too low in energy beside many of their compounds, so one that has been made can seem unstable, most of all where that element is among its competing phases.", "r²SCAN can give a metal moments that are too large, or that the real one lacks, and can choose the wrong order."], "structure": {"cell": {"a": 4.96, "c": 23.985}, "sites": [["Sc", "6c", 0, 0, 0.1433], ["Zr", "3a", 0, 0, 0], ["Fe", "3b", 0, 0, 0.5], ["Fe", "6c", 0, 0, 0.3329], ["Fe", "18h", 0.1663, 0.8337, 0.2504]], "relaxed_in": "r²SCAN", "starting_structure": "a calculated one from the Alexandria database"}, "values": {"mean_charges_e": {"Sc": 1.44, "Zr": 1.57, "Fe": -0.5}, "charges_of_unlike_sites_e": {"Fe1": -0.69, "Fe2": -0.38, "Fe3": -0.5}, "mean_basin_volumes_Å3": {"Sc": 11.0, "Zr": 14.9, "Fe": 14.8}}, "ground_state": {"method": "r²SCAN", "program": "our DFT code", "energy_above_hull_meV_per_atom": 46, "magnetic_order": "ferrimagnetic"}, "run_times": {"this_property": ["Our DFT code, r²SCAN single point with Bader charges (12 atoms, 500 k-points, spin-polarised): 28 s on 16 vCPUs (AMD EPYC)."]}}